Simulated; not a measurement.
{"formula": "NbNiIrGa", "space_group": "I-4m2", "property": "optical response and colour of a metal", "method": {"name": "r²SCAN", "program": "dft", "known_error": "In our tests on 21 metals, its reflectance near 633 nm missed the measured one by 4 percentage points in the median, but by 19 to 28 in copper, TiN and AuAl₂, and in an earlier test by 38 in VN."}, "notes": ["The spectrum is that of independent particles, without local fields or spin–orbit coupling. The free electrons' damping isn't calculated, but taken as 0.1 eV. The transitions between bands are smeared by 0.1 eV, and their lifetimes, which would smooth peaks and dips, are left out.", "A reflectance is a flat surface's at normal incidence, and the colour is that of its mirror reflection in daylight. They and ε are means over polarisations. The film is free-standing and has that mean ε, and the sunlight is AM1.5G. The sphere is far smaller than the wavelength, and a value for a range is a mean over photon energy. The dip is the lowest clear local minimum from 390 to 750 nm, and its place is only rough.", "These are the figures of the magnetic order that is given, and can change much with that order. The plasma energy and colour can be far off if the moments are false.", "The lowest plasmon is taken as the first energy at which ε₁ rises through zero with an ε₂ under 2, or under 5 if that zero is sharp. The strongest peak of energy loss can lie far higher. Over 8 eV ε₁ often grazes zero, so the plasmon can be many eV wide, and another zero could have counted. Its energy hasn't been tested against measurement.", "The remaining notes are on the crystal's structure and ground state.", "r²SCAN can give a metal moments that are too large, or that the real one lacks, and can choose the wrong order."], "values": {"unscreened_plasma_energy_of_free_electrons_eV": 1.82, "least_unscreened_plasma_energy_over_polarisations_eV": 1.7, "polarisation_of_plasmon_and_onset": "along c", "lowest_plasmon_eV": 16.09, "interband_onset_eV": null, "reflectance_percent": {"450 nm": 51, "550 nm": 53, "633 nm": 59, "650 nm": 59}, "permittivity_at_633_nm": {"ε1": 7.6, "ε2": 32}, "dip_in_reflectance": {"wavelength_nm": 430, "reflectance_percent": 51}, "interband_ε2": {"0.5 eV": 15, "0.75 eV": 25, "1 eV": 28, "1.25 eV": 33, "1.5 eV": 36, "2 eV": 31, "3 eV": 22, "5 eV": 12}, "colour_CIELAB": {"L*": 79, "a*": 3, "b*": 3, "C*": 4}, "sunlight_absorbed_by_an_opaque_piece_percent": 44, "daylight_through_a_10_nm_film_percent": 17, "width_of_hyperbolic_range_eV": 0.0, "absorption_of_a_small_sphere_in_water_um2_per_um3": {"400 to 700 nm": 9.0, "700 to 1350 nm": 2.4}, "mean_interband_ε2_from_800_to_2500_nm": 29}, "structure": {"cell": {"a": 4.005, "c": 7.106}, "sites": [["Nb", "2a", 0, 0, 0], ["Ni", "2c", 0, 0.5, 0.25], ["Ir", "2d", 0, 0.5, 0.75], ["Ga", "2b", 0, 0, 0.5]], "relaxed_in": "r²SCAN", "starting_structure": "a calculated one from the Alexandria database"}, "ground_state": {"method": "r²SCAN", "program": "dft", "energy_above_hull_meV_per_atom": 40, "magnetic_order": "ferromagnetic"}, "notes_on_the_results": {"notes": ["The free electrons' plasma energy is 1.82 eV (1.7 across c and 2.0 along c). The plasmon is given for light polarised along c, where the crystal conducts best. That polarisation's ε₁ first rises through zero at 0.23 eV, but with an ε₂ of 38 that is too damped to count as a plasmon. The lowest zero that is sharp, or has little loss, is the plasmon at 16.09 eV.", "Up to 8 eV, the mean ε₂ of the transitions between bands has a local peak of 36 at 1.5 eV. For light polarised along c, the ε₂ of the transitions between bands is already over 1 at 0.3 eV, the lowest energy that is looked at, so no onset is given. A clear window, in which it stays under 1 just above the plasmon, is looked for only where the plasmon lies under 5 eV.", "At 633 nm, by axis, ε is 14 + 29i across c and −4.9 + 38i along c. Depending on the polarisation, it reflects 55% across c and 66% along c, a contrast of 10 points by the unrounded values.", "The absorption of a small sphere of it in water has no strong, clear peak between 0.5 and 5 eV, but rises to 44 μm² per μm³ by 5 eV. The sphere's plasmon needs ε₁ near −3.5 and a small ε₂.", "From 1.89 eV to 2.21 eV, ε₁ is negative for one polarisation and positive for another, and that is the widest of several such stretches. But to count as hyperbolic it has to be larger in size than ε₂ in both, and no such range is 0.05 eV wide. Within that stretch it comes nearest at 2.04 eV, where ε is 12 + 29i across c and −5.3 + 30i along c."]}, "run_times": {"this_property": ["r²SCAN single point with independent-particle optics (4 atoms, 3,888 k-points, 972-point k-mesh for the optics, 66 bands, k·p interpolation between the k-points, spin-polarised): 2.2 min on 4 vCPUs (AMD EPYC)."]}}